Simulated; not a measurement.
{"formula": "AgInCr4Se8", "space_group": "F-43m", "property": "refractive index and optical absorption", "method": {"name": "r²SCAN by independent particles, moved to HSE06's gap, without excitons, local fields, phonons or spin–orbit coupling", "program": "dft", "known_error": "We have no test on magnets, and in our tests on 54 other crystals with direct gaps over 1.2 eV, it missed the refractive index measured below the gap by 3% on average."}, "notes": ["Spin–orbit coupling, which is left out, may change the gap and this spectrum.", "HSE06 can open a false gap in a magnetic chalcogenide, pnictide or intermetallic compound of V, Cr, Fe, Co or Ni that is really a metal, or make a real gap far too wide: in one of our tests three times the measured one.", "The onsets share the error of HSE06's gap. In our tests on 44 magnetic insulators of 3d metals, HSE06 missed the measured gap, mostly an edge of absorption, by 0.7 eV on average, and was usually too wide.", "The remaining notes are on the crystal's structure and ground state.", "r²SCAN can choose the wrong magnetic order, or give one to a crystal that really has none."], "caution": "Some of these results are doubtful; see the notes after them.", "structure": {"cell": {"a": 10.78}, "sites": [["Ag", "4a", 0, 0, 0], ["In", "4c", 0.25, 0.25, 0.25], ["Cr", "16e", 0.6292, 0.6292, 0.6292], ["Se", "16e", 0.389, 0.389, 0.389], ["Se", "16e", 0.8613, 0.8613, 0.8613]], "relaxed_in": "r²SCAN", "starting_structure": "a calculated one from the Materials Project"}, "values": {"refractive_index_at_long_wavelengths": 3.17, "electronic_permittivity": 10.1, "refractive_index_at_589_nm": 3.77, "abbe_number": null, "onset_of_direct_absorption_at_1_per_μm_eV": 1.49, "onset_above_band_gap_eV": 0.82, "onset_of_direct_absorption_at_10_per_μm_eV": 1.86, "direct_absorption_at_589_nm_per_μm": 22, "efficiency_of_an_ideal_solar_cell_0.5_μm_thick_by_direct_absorption_percent": 15.3}, "ground_state": {"method": "r²SCAN", "program": "dft", "energy_above_hull_meV_per_atom": 0, "magnetic_order": "ferromagnetic"}, "notes_on_the_results": {"notes": ["Every transition is moved up by 0.44 eV, which makes the least direct gap 0.79 eV, as in HSE06. The band gap in HSE06 is 0.67 eV, and without a phonon or the flip of a spin nothing is absorbed between the two.", "The transition across r²SCAN's least direct gap, at Γ, is allowed: its Kane energy 2|p|²/m is 1.87 eV, as a mean over polarisations. That is summed over the 3 transitions within about 0.03 eV of the lowest.", "Direct absorption that is under 1 per μm, but can still matter in a thick piece, begins at the least direct gap of 0.79 eV.", "Up to 8 eV, the mean ε₂, smoothed, has peaks of 8.7 at 2.2 eV, 11 at 4.2 eV and 8.1 at 5.5 eV.", "Light of 589 nm lies above the direct gap, so the index there is the real part of a complex one, which we haven't tested and which can change fast with the wavelength. The index doesn't rise from 656 nm to 486, where it is 4.12 and 3.46, so it has no Abbe number.", "Sunlight (AM1.5G) offers 61.1 mA/cm² above the band gap of 0.67 eV, of which a film 500 nm thick on a mirror, with no reflection at its front, absorbs 42.9 by direct transitions. With only the radiative loss of a perfect absorber with that gap, a film's efficiency would be 15.3%. That is as uncertain as the absorption near the edge.", "The shift exceeds the gap that it corrects, so the strength of the absorption near the edge is uncertain. Where that absorption is strong, the index is uncertain too, even at long wavelengths. In a magnet one shift for all transitions is crude, and those within an ion's own shell, which colour many such crystals, are missing.", "The remaining notes are on the crystal's structure and ground state.", "The gap depends on the magnetic order: on the k-points of the final runs in r²SCAN, an order with opposed spins at +6.9 meV per Cr has a gap about 0.5 eV wider than the given order's.", "Without a U, the gap in r²SCAN of a compound with moments on an open d shell can be several times too narrow."]}, "run_times": {"this_property": ["HSE06 single point with band energies (14 atoms, 3×3×3 k-mesh, bands at 4 k-points, spin-polarised): 71 s on 16 vCPUs (AMD EPYC).", "PBEsol+U single point, 6 runs (14 atoms, 2×2×2 k-mesh, spin-polarised): 5 to 21 s each on 4 vCPUs, summing to 69 s.", "PBEsol+U search for the lowest filling of the orbitals (14 atoms, 2×2×2 k-mesh, spin-polarised, light settings): 5 s on 4 vCPUs (AMD EPYC 9R45).", "HSE06 single point with band energies (14 atoms, 3×3×3 k-mesh, bands at 4 k-points, spin-polarised): 2.8 min on 16 vCPUs (Intel Xeon).", "r²SCAN single point with independent-particle optics, 2 runs (14 atoms, 128 k-points, spin-polarised): 74 s (1 k-point for the optics, 38 empty bands) and 15 min (79 empty bands) on 4 vCPUs (AMD EPYC).", "Together these used 2.2 vCPU-hours."]}}